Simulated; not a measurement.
{"title": "Diffusion of Sc through CuAl₂, by Al vacancies", "series": ["Guests in CuAl₂, on the Al site", "Sc in intermetallic compounds, on a host atom's site"], "method": "Plane-wave PAW DFT in our DFT code, in a neutral periodic cell of the ideal crystal, of fixed size, at 0 K, with no zero-point energy or spin–orbit coupling. The learned potential PET-MAD-S 1.6 proposed starting structures, and gives none of the values. r²SCAN relaxed them with quicker settings: a 2×2×2 k-mesh, a smearing of 0.2 eV, coarser grids, larger cores for a host's late metals, and plane waves that fade out around 390 eV. r²SCAN's energies are single points at those structures, on a 6×6×5 mesh (interpolated from a coarser one) with that cutoff at 450 eV and a search for lower electronic and magnetic states, and are extrapolated from a smearing of 0.1 eV to none. PBEsol, RPBE and optB86b-vdW gave single points on the coarse mesh, with spin only where r²SCAN has moments and with those structures stretched to each one's own lattice, and take r²SCAN's correction for the mesh.", "search": "The potential found 20 forms and tried 100 paths between them. r²SCAN then made 17 relaxations, screened the saddles that could matter by single points, and made 8 climbing-image elastic bands, from bent starts. No saddle's vibrations were calculated. The search allows one vacancy, within 5.9 Å of the guest, and at most one host atom on a wrong site, so it leaves out clusters of vacancies. This is diffusion through the perfect lattice, while in a real film grain boundaries are often much faster.", "definitions": "The migration barrier is the highest saddle of the lowest path found on which the guest can travel without end, over the defect's lowest form. The pair has to travel as a whole, so the vacancy must also get round the guest, or leave it and come back. A binding energy is positive where the two attract. The activation energies are the highest saddle over the lone guest on its site, with and without the cost of making the vacancy, and hold at low temperature while few guests are paired. But where a vacancy costs less than the binding energy, most guests on these sites are paired in equilibrium, so the one with equilibrium vacancies counts from the pair, and equals the migration barrier. Clusters aren't allowed for. A guest that prefers another sort of site has to pay that difference too. A removed host atom goes to a reservoir at either of two limits. Each is where the host meets that pure element (face-centred cubic Cu; face-centred cubic Al) or, if that comes first, where the other element's vacancies cost nothing. Each method has its own limits, which are named as in r²SCAN. These are outer bounds, which ignore antisites, the host's other compounds and any that the guest would form. A relaxation volume is by how much the defect would swell the crystal at a fixed shape (which the bulk modulus also assumes), and directions are on the conventional cell's three axes.", "known_errors": "Against measurements, the main method's activation energies with equilibrium vacancies, taken at a pure element's chemical potential or midway between the two and not at these records' narrower limits, were 51% off on average (2.25 eV, and at worst 101% too high, for Mo in MoSi₂) for 10 cases in TiC, ZrC, NbC, NiAl, MoSi₂, TiSi₂, CoSi₂ and TiN, and 9 were too high. That misses our mark for the values. The other functionals erred alike. The cell's size and the search's limits explain a part. The rest, which wasn't tested, is probably that real samples are off stoichiometry, and diffuse by clusters of defects or along boundaries. So diffusion in a real film may be many decades faster. The barrier wasn't checked apart from the other terms. In tests, a final mesh 1.6 times as dense moved 9 barriers by 0.01 eV on average (0.4% of their size, and 0.03 eV at most), and 21 vacancies' formation energies by 0.03 eV on average (1.4% of their size, and 0.13 eV at most). Cells of twice the size moved 14 barriers by 0.09 eV on average (3.0% of their size, and 0.39 eV at most), and 12 vacancies' formation energies by 0.07 eV on average (2.3% of their size, and 0.29 eV at most). VASP in our DFT code's place moved 7 barriers by 0.01 eV on average (0.3% of their size, and 0.02 eV at most), and 4 vacancies' formation energies by 0.01 eV on average (0.3% of their size, and 0.02 eV at most). The search can miss a lower path or form. Of 53 routes that a test searched again, twice as hard and with other potentials, 4 ended with a saddle or a resting form over 0.1 eV lower, and 2 with one that much higher, by up to 23% of the barrier. Binding energies are less sure in proportion. The denser mesh moved 7 of them by 0.03 eV on average (9% of their size, and 0.06 eV at most), and the larger cells moved 10 by 0.04 eV (10%, and 0.14 eV at most).", "host": {"name": "CuAl₂", "structure": "the θ phase", "space_group": "I4/mcm (140)", "r²SCAN lattice constants, Å": [6.001, 6.001, 4.801], "r²SCAN bulk modulus, GPa": 114, "supercell": "96 sites, at least 12 Å from their images", "formation energy, eV per atom": {"r²SCAN": -0.16, "PBEsol": -0.17, "RPBE": -0.15, "optB86b-vdW": -0.16}, "r²SCAN mean Bader charges, e": {"Cu": -2.1, "Al": 1.06}, "r²SCAN chemical potentials, in eV from the pure elements'": {"Cu-rich": {"Cu": 0.0, "Al": -0.24}, "Al-rich": {"Cu": -0.48, "Al": 0.0}}}, "values": {"migration barrier, eV": {"r²SCAN": 1.67, "PBEsol": 1.66, "RPBE": 1.57, "optB86b-vdW": 1.55}, "vacancy's formation energy, eV": {"against pure Al": {"r²SCAN": 1.33, "PBEsol": 1.5, "RPBE": 1.3, "optB86b-vdW": 1.4}, "Cu-rich": {"r²SCAN": 1.09, "PBEsol": 1.24, "RPBE": 1.07, "optB86b-vdW": 1.16}, "Al-rich": {"r²SCAN": 1.33, "PBEsol": 1.5, "RPBE": 1.3, "optB86b-vdW": 1.4}}, "activation energy with equilibrium vacancies, eV": {"Cu-rich": {"r²SCAN": 1.67, "PBEsol": 1.72, "RPBE": 1.57, "optB86b-vdW": 1.62}, "Al-rich": {"r²SCAN": 1.81, "PBEsol": 1.98, "RPBE": 1.8, "optB86b-vdW": 1.86}}, "binding energy of the lowest pair, eV": {"r²SCAN": 1.18, "PBEsol": 1.18, "RPBE": 1.07, "optB86b-vdW": 1.09}, "activation energy at a fixed concentration of vacancies, eV": {"r²SCAN": 0.48, "PBEsol": 0.48, "RPBE": 0.5, "optB86b-vdW": 0.47}, "r²SCAN binding energy of a pair 5.77 Å apart, partly with the quicker settings, eV": 0.01, "the path's highest hop that moves the guest": {"in which": "the guest moves 2.49 Å", "its top over the lowest pair, eV": {"r²SCAN": 1.58, "PBEsol": 1.46, "RPBE": 1.42, "optB86b-vdW": 1.43}}, "directions": "That barrier is for travel along [0 0 1] or any equivalent. A vacancy that goes further than 5.9 Å from the guest wasn't tried, and might open more directions at that barrier.", "migration barrier within the (1 1 0) plane or any equivalent (an upper bound), eV": {"r²SCAN": 1.76, "PBEsol": 1.68, "RPBE": 1.6, "optB86b-vdW": 1.59}, "migration barrier in all three dimensions (an upper bound), eV": {"r²SCAN": 2.44, "PBEsol": 2.42, "RPBE": 2.14, "optB86b-vdW": 2.28}, "agreement": "r²SCAN, PBEsol, RPBE and optB86b-vdW put the migration barrier from 1.55 to 1.67 eV, a spread of 7% of r²SCAN's value."}, "rates": {"about": "Each is log₁₀ of a rate in s⁻¹, as ν exp(−E/kT) with that functional's energy. ν is 4 THz, the frequency in a sine-shaped well of the limiting hop's r²SCAN height, length and mass. That leaves out the entropy and the number of equivalent hops, which can add two or more decades, and an error of 0.1 eV is 0.75 decades at 400 °C.", "one pair's passages over the highest saddle": {"100 °C": {"r²SCAN": -9.9, "PBEsol": -9.8, "RPBE": -8.6, "optB86b-vdW": -8.4}, "400 °C": {"r²SCAN": 0.1, "PBEsol": 0.2, "RPBE": 0.8, "optB86b-vdW": 1.0}, "800 °C": {"r²SCAN": 4.8, "PBEsol": 4.8, "RPBE": 5.2, "optB86b-vdW": 5.3}}}, "the lowest form, in r²SCAN": {"form": "The guest lies off the sites, 1.35 Å from the nearest. Empty sites: Al (1.3 Å from the guest), Al (1.4 Å from the guest).", "guest's nearest atoms' distances, Å": {"Al": [2.86, 2.86, 2.86, 2.86, 2.98, 2.98, 3.58, 3.58, 3.58, 3.58], "Cu": [3.18, 3.18, 3.18, 3.18, 3.18, 3.18, 3.19, 3.19]}, "guest's Bader charge, e": 1.48, "guest's Bader volume, Å³": 12.3, "guest's moment, μB": 0.0, "relaxation volume, Å³": -4.8, "atoms around the guest (x y z from it, Å)": "Al -0.97 -0.96 -2.51; Al 0.96 0.97 -2.51; Al -0.97 -0.96 2.52; Al 0.97 0.97 2.52; Al -2.11 -2.11 0.00; Al 2.11 2.11 0.00; Cu 2.95 0.05 -1.19; Cu -0.05 -2.95 -1.19; Cu 0.05 2.95 -1.19; Cu -2.95 -0.05 -1.19; Cu -0.05 -2.95 1.19; Cu -2.95 -0.05 1.19; Cu 0.05 2.95 1.19; Cu 2.95 0.05 1.19"}, "the highest saddle, in r²SCAN": {"on a hop in which": "an atom of Al moves 2.56 Å", "that atom's nearest atoms' distances, Å": {"Cu": [2.32, 2.33], "Al": [2.79, 2.79, 2.8, 2.8]}, "guest's nearest atoms' distances, Å": {"Cu": [2.72, 2.72, 2.73, 2.73], "Al": [2.89, 2.98, 2.98, 2.98, 2.98, 3.02, 3.02, 3.07, 3.07, 3.43, 3.44]}, "guest's moment, μB": 0.0, "relaxation volume, Å³": 6.3, "atoms around the guest (x y z from it, Å)": "Cu -0.77 -2.31 -1.22; Cu 2.31 0.77 -1.22; Cu 2.31 0.76 1.23; Cu -0.76 -2.31 1.23; Al -2.04 2.04 0.00; Al -1.68 -0.21 -2.45; Al 0.21 1.68 -2.45; Al -1.68 -0.22 2.45; Al 0.22 1.68 2.45; Al 1.29 -1.29 -2.40; Al 1.26 -1.26 2.44; Al 1.31 2.78 0.00; Al -2.78 -1.31 0.00; Al 3.19 -1.26 -0.01; Al 1.26 -3.20 -0.01"}, "path": {"about": "Energies here are r²SCAN's with the quicker settings, over form A, which is the lowest with the final ones. These hops can be repeated without end, and each round advances the guest by 2.4 Å along [0 0 1] on average.", "forms": {"A": {"energy, eV": 0.0, "form": "The guest lies off the sites, 1.35 Å from the nearest. Empty sites: Al (1.3 Å from the guest), Al (1.4 Å from the guest)."}, "B": {"energy, eV": 1.1, "form": "The guest is on a site of Al, 0.19 Å from its centre. Empty site: Al (2.7 Å from the guest)."}, "C": {"energy, eV": 1.19, "form": "The guest is on a site of Al, 0.3 Å from its centre. Empty site: Al (5.1 Å from the guest)."}, "D": {"energy, eV": 1.14, "form": "The guest is on a site of Al, 0.29 Å from its centre. Empty site: Al (6.1 Å from the guest)."}}, "hops": [{"from": "B", "to": "C", "in which": "an atom of Al moves 2.84 Å", "top, eV": 1.65}, {"from": "C", "to": "D", "in which": "an atom of Al moves 2.56 Å", "top, eV": 1.71}, {"from": "D", "to": "C", "in which": "an atom of Al moves 2.56 Å", "top, eV": 1.71}, {"from": "C", "to": "B", "in which": "an atom of Al moves 2.84 Å", "top, eV": 1.65}, {"from": "B", "to": "B", "in which": "the guest moves 2.49 Å", "top, eV": 1.6}]}, "run_times": ["r²SCAN relaxation of the perfect supercell, in our DFT code (96 atoms): 31 s on 16 vCPUs (AMD EPYC).", "r²SCAN single points at the full cutoff, on the fine mesh with a search for lower electronic states, and on the coarse mesh, in our DFT code, 2 runs (95 to 96 atoms): 381 to 420 s each on 16 vCPUs (AMD EPYC).", "single points in PBEsol, RPBE, optB86b-vdW, in our DFT code, 2 runs (95 to 96 atoms): 53 to 61 s each on 8 vCPUs (AMD EPYC).", "relaxations of a reference crystal or molecule in each functional, in our DFT code, 8 runs (1 to 6 atoms): 5 to 119 s each on 8 vCPUs (AMD EPYC).", "a search for forms and paths with the learned potential PET-MAD-S 1.6, which only proposes structures (95 atoms): 665 s on 8 vCPUs (Intel Xeon).", "a stretch of the search for the lowest path, which is many r²SCAN relaxations and elastic bands, in our DFT code (95 atoms): 154 s on one H100.", "r²SCAN single points at the full cutoff, on the fine mesh with a search for lower electronic states, and on the coarse mesh, in our DFT code, 8 runs (95 to 96 atoms): 24 to 28 s each on one H100.", "single points in PBEsol, RPBE, optB86b-vdW, in our DFT code, 2 runs (95 to 96 atoms): 11 to 30 s each on one H100.", "a search for single sites' forms with the learned potential PET-MAD-S 1.6, which only proposes structures, 2 runs (95 to 96 atoms): 101 to 171 s each on 4 vCPUs (AMD EPYC, Intel Xeon).", "r²SCAN relaxations of one site, in our DFT code, 2 runs (95 to 96 atoms): 31 to 47 s each on 8 vCPUs (AMD EPYC)."]}